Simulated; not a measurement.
{"formula": "Cu2ZnIn2S5", "space_group": "Cm", "property": "orbital make-up of the electronic states", "method": {"name": "r²SCAN, with Löwdin's projections of the states", "program": "our DFT code", "known_error": "In our tests on 61 crystals, our DFT code and VASP agreed within 0.05 eV on a centre and 1 point on a share nine times in ten, but another choice of orbitals often changes a share by 10 to 60% of itself, and typically moves a centre by 0.1 eV, or by 0.3 for an early metal's d and 0.7 for a metal's p."}, "notes": ["Our DFT code projects the states on free atoms' orbitals, made orthogonal by Löwdin's method, and our own script averages over energy, so counts and shares are approximate.", "A shell's centre is the mean energy of the middle 80% of its filled states, over all its element's atoms, and its marks are the means around their 10% and 90% points. Its count includes its share of the bonds, so a formally empty shell has one too.", "In our tests against measurement (in arXiv:1505.05245 and arXiv:2007.11150), r²SCAN put the d states of Zn and Cd 1.6 to 3.2 eV too high.", "Energies are from the valence-band top, and states are counted down to −12 eV, or −17 for Zn 3d, In 5s, In 5p and S 3p. A shell may have gaps between its marks, so its centre is a mean and needn't be a level. Weight in a distant band can pull a mark far out, and the centre too.", "The shares of the highest filled and the lowest empty state are means over any states that are degenerate with them. Those within 0.3 eV can differ, since a flatter band nearby can outweigh that state.", "These states are calculated without spin–orbit coupling, which would split In 5p.", "The remaining notes are on the crystal's structure and ground state.", "r²SCAN puts Cu's and Ag's filled d levels too high, so such a compound's gap is typically 0.6 to 1.1 eV too narrow, and can close."], "caution": "Some of these results are doubtful; see the notes after them.", "structure": {"cell": {"a": 20.263, "b": 3.91, "c": 5.477, "beta": 105.68}, "sites": [["Cu", "2a", 0, 0, 0], ["Cu", "2a", 0.1998, 0, 0.2017], ["Zn", "2a", 0.4062, 0, 0.4154], ["In", "2a", 0.5965, 0, 0.6031], ["In", "2a", 0.8025, 0, 0.8183], ["S", "2a", 0.1005, 0, 0.3269], ["S", "2a", 0.3004, 0, 0.5311], ["S", "2a", 0.4963, 0, 0.7749], ["S", "2a", 0.7001, 0, 0.98], ["S", "2a", 0.9073, 0, 0.1755]], "relaxed_in": "r²SCAN", "starting_structure": "a calculated one from the Materials Project"}, "values": {"filled_shells": {"Cu 3d": {"electrons_per_atom": 9.8, "centre_eV": -1.81, "lower_mark_eV": -3.9, "upper_mark_eV": -0.8}, "Zn 3d": {"electrons_per_atom": 10.0, "centre_eV": -7.55, "lower_mark_eV": -7.8, "upper_mark_eV": -6.6}, "In 5s": {"electrons_per_atom": 1.0, "centre_eV": -7.52, "lower_mark_eV": -14.3, "upper_mark_eV": -3.6}, "In 5p": {"electrons_per_atom": 1.5, "centre_eV": null, "lower_mark_eV": null, "upper_mark_eV": -2.4}, "S 3p": {"electrons_per_atom": 4.9, "centre_eV": -4.21, "lower_mark_eV": -6.6, "upper_mark_eV": -1.6}}, "shares_within_0.3_eV_of_the_valence_band_top_percent": {"Cu 3d": 54, "S 3p": 42, "In 5p": 1, "the rest": 3}, "shares_within_0.3_eV_of_the_conduction_band_bottom_percent": {"In 5s": 29, "S 3p": 23, "Cu 3d": 5, "In 5p": 1, "the rest": 42}, "shares_of_the_highest_filled_state_percent": {"Cu 3d": 51, "S 3p": 46, "Zn 3d": 1, "the rest": 2}, "shares_of_the_lowest_empty_state_percent": {"In 5s": 33, "S 3p": 14, "Cu 3d": 1, "the rest": 52}}, "ground_state": {"method": "r²SCAN", "program": "our DFT code", "energy_above_hull_meV_per_atom": 12, "magnetic_order": "none"}, "notes_on_the_results": {"notes": ["Part of In 5p lies far down, among the s bands, which pull its lower mark down to −14.2 eV, and can pull its centre too, which comes out at −7.06 eV, so neither is given as a value.", "The rest of the states lies in shells that aren't named, such as most elements' outer s, or in no orbital, as between the atoms. At the conduction-band bottom it is so large that the named shells are a poor description. Most metals' empty p shells aren't projected on, so their neighbours' counts and shares take in part of that weight."]}, "run_times": {"this_property": ["Our DFT code, r²SCAN single point with density of states (10 atoms, 384 k-points, 2,475-point k-mesh for the density of states): 91 s on 16 vCPUs (AMD EPYC)."]}}